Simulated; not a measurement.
{"material": "amorphous Al₆₈Si₃₂ oxide", "family": "silicate glasses and oxynitrides", "design": {"base": "Al", "second": "Si", "second_percent": 32, "third": null, "third_percent": 0, "fourth": null, "fourth_percent": 0, "nitrogen": 0}, "nominal_atomic_percent": {"Al": 25.56, "O": 62.41, "Si": 12.03}, "method": "One cell of this glass, which learned potentials quenched from the melt and DFT then relaxed. One cell's values scatter about the glass's. Springs kept the hot anions from pairing. So fast a quench leaves more disorder than a real glass has, and the composition may really crystallise or unmix. VASP then calculated the cells in r²SCAN+rVV10 at one k-point, without spin. A cell counts as relaxed if no force is over 0.15 eV/Å. A learned potential proposes how the ions follow a strain or a field, and directions in which it slides are pinned. That can leave one cell's modulus a fifth too high. The moduli are Voigt's averages, an upper bound. Neighbours are counted within 1.32 times the cation's usual distance to its three nearest anions, and their means are over the cations. The mean bond length averages each kind of bond's median. The formation energy is from the elements' crystals and molecules, whose runs had their own cutoff and k-meshes, with no correction. The electrons' responses are plain r²SCAN's. The spectrum is of independent electrons on a finer mesh, with the empty bands raised by HSE06's shift. Tauc's line is fitted where α is 30,000 to 200,000 per cm, and no gap is given where it ends well below the cells' lowest transitions. The index is at 633 nm, from ε∞ in a finite field, with that spectrum's dispersion.", "check_against_measurements": {"summary": "Against measurements on dense films and bulk glasses of oxides and oxynitrides, this method's mean error, and its root-mean-square error in a change, were: density 1% low and 5% (45 cases); Young's modulus 18% low and 21% (29 cases); index 1% high and 3% (34 cases); dielectric constant κ 3% low and 37% (76 cases); Tauc gap 13% low and 23% (31 cases, and 1 with no value). Over amorphous materials of all sorts, they were 1% high and 2% for 50 bond lengths, and 1% high and 13% for 53 coordination numbers. No formation energy or thermal conductivity was compared.", "properties": {"density": {"bar": "met", "least_change_taken_as_resolved": "12%"}, "Young's modulus": {"bar": "missed, with an error in a change of 21% (23% among films), against a bar of 11% and 64% for predicting no change", "least_change_taken_as_resolved": "26%"}, "refractive index": {"bar": "missed, with an error in a change of 4.1% among films, against a bar of 3.5% and 19% for predicting no change", "least_change_taken_as_resolved": "7%"}, "dielectric constant κ": {"bar": "missed, with an error in a change of 37% (45% among films), against a bar of 15% and 90% for predicting no change", "least_change_taken_as_resolved": "57%"}, "Tauc gap": {"bar": "missed, with an error in a change of 23%, against a bar of 9% and 39% for predicting no change", "least_change_taken_as_resolved": "26%"}, "mean bond length": {"bar": "missed, with an error in a change of 2.7% among films, against a bar of 2% and 22% for predicting no change", "least_change_taken_as_resolved": "4%"}, "mean coordination number": {"bar": "missed, with an error in a change of 13% (15% among films), against a bar of 10% and 69% for predicting no change", "least_change_taken_as_resolved": "17%"}}}, "atoms_in_the_cell": {"Al": 24, "O": 60, "Si": 12}, "density_g_per_cm3": 2.871, "youngs_modulus_gpa": 118.28, "mean_coordination": 4.25, "mean_bond_length_angstrom": 1.749, "formation_energy_ev_per_atom": -3.098, "static_dielectric_constant": 7.804, "refractive_index": 1.615, "tauc_gap_ev": 5.838, "bulk_modulus_gpa": 91.176, "shear_modulus_gpa": 46.067, "electronic_dielectric_constant": 2.574, "hse06_gap_between_levels_at_gamma_ev": 5.349, "failures": [], "structure_from_the_learned_potential": {"cubic_cell_side_angstrom": 10.409, "positions_angstrom": {"Al": [[4.123, 0.88, 3.324], [5.838, 0.78, 5.84], [4.347, 7.198, 9.109], [9.269, 1.328, 5.911], [8.085, 8.266, 10.119], [8.264, 6.286, 6.204], [2.459, 4.694, 9.987], [9.599, 8.763, 7.596], [10.113, 5.921, 9.098], [7.172, 2.091, 3.872], [0.658, 3.069, 8.21], [8.405, 3.883, 7.301], [8.022, 5.831, 1.122], [2.27, 1.423, 9.759], [7.288, 4.851, 4.198], [9.97, 10.399, 0.093], [4.9, 6.589, 5.746], [1.204, 6.778, 1.515], [4.982, 1.661, 0.115], [9.225, 10.301, 3.154], [9.955, 2.884, 3.278], [2.907, 9.295, 10.296], [1.383, 0.445, 6.746], [2.017, 7.716, 7.464]], "O": [[2.929, 0.17, 2.226], [4.753, 2.093, 1.867], [9.404, 9.22, 9.254], [10.055, 10.296, 6.723], [3.742, 0.484, 10.04], [7.94, 6.054, 2.943], [6.091, 9.668, 6.609], [9.034, 5.511, 7.707], [8.1, 4.149, 0.668], [2.263, 6.217, 2.727], [1.125, 5.892, 10.38], [8.012, 4.511, 5.752], [5.066, 1.931, 6.867], [3.454, 2.614, 3.823], [8.334, 3.408, 3.57], [8.071, 7.969, 7.045], [5.995, 3.625, 3.686], [7.819, 0.904, 2.586], [0.36, 7.416, 7.887], [2.134, 3.021, 10.335], [1.331, 10.372, 10.115], [1.751, 8.957, 3.889], [0.944, 3.563, 3.966], [6.977, 3.388, 8.083], [2.468, 3.823, 5.96], [9.473, 6.697, 4.991], [10.024, 3.939, 9.39], [6.544, 0.971, 0.211], [5.72, 1.075, 4.063], [6.614, 6.363, 5.299], [1.947, 8.424, 1.235], [9.335, 1.601, 10.147], [6.822, 7.207, 0.841], [1.857, 4.454, 8.219], [4.155, 4.672, 2.065], [1.627, 1.579, 8.086], [4.017, 7.965, 5.134], [5.947, 9.466, 1.977], [4.188, 5.475, 4.518], [8.372, 9.568, 0.948], [5.38, 7.281, 7.556], [10.089, 7.054, 2.266], [1.614, 1.455, 5.397], [10.257, 3.02, 1.605], [4.783, 7.173, 2.581], [9.76, 1.243, 4.184], [2.09, 9.216, 6.452], [3.725, 0.077, 4.845], [3.827, 5.686, 9.679], [8.932, 6.681, 10.203], [2.931, 8.285, 8.815], [4.604, 4.474, 7.29], [4.495, 8.248, 0.192], [6.747, 8.752, 9.107], [2.954, 6.365, 6.851], [7.561, 1.474, 5.588], [0.201, 10.2, 2.029], [4.747, 2.875, 9.343], [8.667, 8.764, 3.664], [9.754, 2.688, 7.018]], "Si": [[4.612, 3.383, 2.87], [5.41, 3.118, 7.893], [2.97, 9.107, 4.998], [2.083, 2.85, 4.775], [6.543, 8.494, 7.549], [5.511, 7.989, 1.434], [9.098, 7.209, 3.53], [3.027, 4.767, 7.084], [9.34, 3.134, 0.31], [3.786, 5.97, 3.05], [7.082, 0.074, 1.377], [1.688, 9.586, 2.391]]}}, "structure_relaxed_by_dft": {"cubic_cell_side_angstrom": 10.4, "positions_angstrom": {"Al": [[4.12, 0.881, 3.318], [5.823, 0.774, 5.821], [4.347, 7.183, 9.1], [9.259, 1.33, 5.907], [8.079, 8.258, 10.114], [8.254, 6.281, 6.201], [2.45, 4.685, 9.983], [9.593, 8.757, 7.587], [10.106, 5.925, 9.085], [7.169, 2.094, 3.871], [0.658, 3.07, 8.198], [8.403, 3.886, 7.302], [8.017, 5.832, 1.118], [2.265, 1.416, 9.757], [7.287, 4.847, 4.193], [9.963, 10.387, 0.093], [4.901, 6.586, 5.737], [1.2, 6.775, 1.51], [4.978, 1.655, 0.111], [9.218, 10.294, 3.153], [9.954, 2.885, 3.276], [2.906, 9.278, 10.284], [1.383, 0.447, 6.743], [2.017, 7.705, 7.453]], "O": [[2.926, 0.172, 2.229], [4.745, 2.091, 1.857], [9.396, 9.211, 9.245], [10.044, 10.291, 6.721], [3.742, 0.475, 10.032], [7.935, 6.048, 2.939], [6.071, 9.658, 6.6], [9.022, 5.516, 7.701], [8.085, 4.148, 0.662], [2.252, 6.21, 2.726], [1.119, 5.888, 10.369], [7.996, 4.504, 5.754], [5.057, 1.931, 6.845], [3.449, 2.608, 3.814], [8.335, 3.406, 3.574], [8.064, 7.965, 7.04], [5.995, 3.63, 3.675], [7.817, 0.908, 2.587], [0.359, 7.411, 7.883], [2.136, 3.012, 10.339], [1.33, 10.353, 10.107], [1.74, 8.96, 3.894], [0.947, 3.569, 3.971], [6.979, 3.373, 8.079], [2.487, 3.797, 5.971], [9.47, 6.692, 4.99], [10.014, 3.941, 9.375], [6.542, 0.973, 0.206], [5.717, 1.083, 4.05], [6.611, 6.363, 5.285], [1.947, 8.414, 1.236], [9.331, 1.599, 10.143], [6.82, 7.205, 0.85], [1.852, 4.453, 8.215], [4.154, 4.675, 2.062], [1.622, 1.578, 8.084], [4.002, 7.95, 5.125], [5.938, 9.464, 1.976], [4.177, 5.465, 4.524], [8.367, 9.559, 0.95], [5.377, 7.268, 7.548], [10.079, 7.065, 2.261], [1.62, 1.442, 5.387], [10.255, 3.039, 1.604], [4.774, 7.171, 2.592], [9.755, 1.244, 4.181], [2.091, 9.213, 6.454], [3.74, 0.078, 4.849], [3.822, 5.67, 9.667], [8.925, 6.678, 10.193], [2.929, 8.267, 8.806], [4.616, 4.475, 7.283], [4.484, 8.231, 0.196], [6.737, 8.741, 9.105], [2.956, 6.358, 6.841], [7.552, 1.462, 5.584], [0.194, 10.193, 2.022], [4.74, 2.864, 9.327], [8.651, 8.763, 3.667], [9.75, 2.692, 7.006]], "Si": [[4.608, 3.381, 2.864], [5.41, 3.113, 7.881], [2.966, 9.105, 5.0], [2.088, 2.846, 4.776], [6.535, 8.488, 7.542], [5.503, 7.983, 1.44], [9.085, 7.206, 3.528], [3.033, 4.762, 7.085], [9.332, 3.137, 0.305], [3.775, 5.966, 3.055], [7.079, 0.078, 1.377], [1.682, 9.579, 2.389]]}}, "run_times": ["melt and quench on the learned potential PET-MAD-S 1.6, 3 runs (101 atoms): 3,037 to 3,543 s each on 4 vCPUs (Intel Xeon).", "r²SCAN+rVV10 relaxation in VASP, 6 runs (96 to 101 atoms): 152 to 257 s each on 16 vCPUs (AMD EPYC, Intel Xeon).", "r²SCAN response to a field in VASP, 4 runs (96 to 101 atoms): 457 to 844 s each on 16 vCPUs (AMD EPYC, Intel Xeon).", "r²SCAN+rVV10 force constants in VASP, 4 runs (96 to 101 atoms): 263 to 536 s each on 16 vCPUs (AMD EPYC).", "r²SCAN+rVV10 elastic constants in VASP, 6 runs (96 to 101 atoms): 475 to 1,130 s each on 16 vCPUs (AMD EPYC).", "HSE06 levels in VASP, 4 runs (96 to 101 atoms): 110 to 150 s each on 16 vCPUs (AMD EPYC).", "r²SCAN optical spectrum in VASP, 4 runs (96 to 101 atoms): 323 to 640 s each on 16 vCPUs (AMD EPYC, Intel Xeon).", "r²SCAN response to a field in VASP (again, by damped steps, as the Born charges had missed their sum rule) (101 atoms): 939 s on 16 vCPUs (Intel Xeon).", "melt and quench on the learned potential PET-MAD-S 1.6 (with VASP's single points, to correct its pressure), 3 runs (96 to 101 atoms): 6,021 to 6,425 s each on 4 vCPUs (AMD EPYC)."]}